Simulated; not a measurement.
{"formula": "CaPt5As2", "space_group": "Immm", "property": "orbital make-up of the electronic states", "method": {"name": "r²SCAN, with Löwdin's projections of the states", "program": "our DFT code", "known_error": "In our tests on 61 crystals, our DFT code and VASP agreed within 0.05 eV on a centre and 1 point on a share nine times in ten, but another choice of orbitals often changes a share by 10 to 60% of itself, and typically moves a centre by 0.1 eV, or by 0.3 for an early metal's d and 0.7 for a metal's p."}, "notes": ["Our DFT code projects the states on free atoms' orbitals, made orthogonal by Löwdin's method, and our own script averages over energy, so counts and shares are approximate.", "A shell's centre is the mean energy of the middle 80% of its filled states, over all its element's atoms, and its marks are the means around their 10% and 90% points. Its count includes its share of the bonds, so a formally empty shell has one too.", "Energies are from the Fermi level, and states are counted down to −12 eV, or −17 for As 4s and As 4p. A shell may have gaps between its marks, so its centre is a mean and needn't be a level. Weight in a distant band can pull a mark far out, and the centre too.", "Densities of states are of both spins, and are converged to about 5%, except beside narrow peaks and in dips. Those at the Fermi level are averaged over about 0.1 eV, so beside a steep edge they take in its tail.", "The rest of the states lies in shells that aren't named, such as most elements' outer s, or in no orbital, as between the atoms. Most metals' empty p shells aren't projected on, so their neighbours' counts and shares take in part of that weight.", "The empty d shell of Ca is projected on for the shares, and not for the counts.", "The d shell of Ca is wide enough to take in part of the neighbours' states, so its weight at the Fermi level can be too high.", "These states are calculated without spin–orbit coupling, which would split Pt 5d."], "structure": {"cell": {"a": 4.047, "b": 7.164, "c": 9.723}, "sites": [["Ca", "2a", 0, 0, 0], ["Pt", "2d", 0.5, 0, 0.5], ["Pt", "8l", 0, 0.2018, 0.3573], ["As", "4j", 0.5, 0, 0.2479]], "relaxed_in": "r²SCAN", "starting_structure": "a calculated one from the Alexandria database"}, "values": {"filled_shells": {"Pt 5d": {"electrons_per_atom": 9.0, "centre_eV": -3.61, "lower_mark_eV": -6.0, "upper_mark_eV": -1.4}, "As 4s": {"electrons_per_atom": 1.7, "centre_eV": -12.6, "lower_mark_eV": -13.8, "upper_mark_eV": -4.1}, "As 4p": {"electrons_per_atom": 3.6, "centre_eV": -5.53, "lower_mark_eV": -7.7, "upper_mark_eV": -1.2}}, "states_at_the_fermi_level_per_eV_per_atom": 0.54, "mean_states_per_eV_per_atom_in_ranges_from_the_fermi_level": {"−1.5 to 0 eV": 0.49, "−0.3 to 0 eV": 0.59, "0 to 0.3 eV": 0.55, "0 to 1.5 eV": 0.42}, "shares_at_the_fermi_level_percent": {"Pt 5d": 65, "As 4p": 20, "Ca 3d": 4, "As 4s": 2, "the rest": 11}, "states_at_the_fermi_level_per_eV_per_atom_of_its_element": {"Ca 3d": 0.16, "Pt 5d": 0.56, "As 4s": 0.033, "As 4p": 0.42}}, "ground_state": {"method": "r²SCAN", "program": "our DFT code", "energy_above_hull_meV_per_atom": 116, "magnetic_order": "none"}, "notes_on_the_results": {"notes": ["Within 1.5 eV of the Fermi level the density of states, per eV and atom and averaged over about 0.1 eV, is highest (0.83) at the lower end of that range. Within 1.5 eV of the Fermi level it is lowest (0.28) at the upper end of that range.", "The remaining notes are on the crystal's structure and ground state.", "Spin–orbit coupling takes the ground state's density of states at the Fermi level from 0.54 to 0.41 per eV per atom."]}, "run_times": {"this_property": ["Our DFT code, r²SCAN single point with density of states, 2 runs (8 atoms, 10×10×10 k-mesh, 19×19×19 k-mesh for the density of states): 60 to 61 s each on 16 vCPUs (Intel Xeon).", "Of these, the runs added for the analysis of the shells (methods run: r²SCAN) used 16 vCPU-minutes.", "Of these, the runs added for the analysis of the Fermi level (methods run: r²SCAN) used 16 vCPU-minutes.", "A calculation may also rest on runs that weren't added for it."]}}